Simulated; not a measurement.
{"formula": "RhOF", "space_group": "P2_1", "property": "effective masses", "method": {"name": "r²SCAN without spin–orbit coupling or phonons, as the bare bands' conductivity masses, averaged over each edge's carriers at 300 K", "program": "The DFT code and BoltzTraP2 26.3.1", "known_error": "We have no test on magnets, whose masses depend strongly on the functional."}, "notes": ["A carrier's mass is the harmonic mean over directions.", "The distance to the next band is the least at one k-point, among the states within 0.1 eV of the edge.", "The moments are held in their order, which a real crystal may have lost at 300 K. Another order, even of nearly the same energy, can halve or double a heavy mass.", "The remaining notes are on the crystal's structure and ground state.", "r²SCAN can choose the wrong magnetic order, or give one to a crystal that really has none."], "caution": "Some of these results are doubtful; see the notes after them.", "values": {"electron_mass_mₑ": 2.4, "electron_masses_by_direction_mₑ": {"along c": 1.4, "along b": 2.5, "normal to the bc plane": 6.2}, "electron_density_of_states_mass_mₑ": 4.2, "effective_density_of_conduction_states_at_300_K_per_cm3": 2.1e+20, "distance_to_the_next_conduction_band_of_its_spin_eV": 0.0, "hole_mass_mₑ": 2.7, "hole_masses_by_direction_mₑ": {"at 5° from the normal to the ab plane": 1.4, "along b": 3.8, "at 5° from a": 6.2}, "hole_density_of_states_mass_mₑ": 4.0, "effective_density_of_valence_states_at_300_K_per_cm3": 2e+20, "distance_to_the_next_valence_band_of_its_spin_eV": 0.13}, "structure": {"cell": {"a": 4.6, "b": 4.698, "c": 6.437, "beta": 93.01}, "sites": [["Rh", "2a", 0.2162, 0, 0.1266], ["Rh", "2a", 0.2793, 0.9336, 0.6228], ["O", "2a", 0.0666, 0.8007, 0.8737], ["O", "2a", 0.4441, 0.1196, 0.3724], ["F", "2a", 0.0215, 0.7553, 0.3945], ["F", "2a", 0.4955, 0.6407, 0.146]], "relaxed_in": "r²SCAN", "starting_structure": "a calculated one from the Open Quantum Materials Database"}, "ground_state": {"method": "r²SCAN", "program": "dft", "energy_above_hull_meV_per_atom": 96, "magnetic_order": "antiferromagnetic", "kind_of_order_is_decided_in_this_method": false}, "notes_on_the_results": {"notes": ["The gap of these bands, 0.33 eV, is well under HSE06's, 1.53, so their edges may be other states than the real ones, or have other shapes.", "The magnetic cell is twice as large as the crystal's primitive cell. That folds the bands, so the next band can be the same one, brought from another wavevector.", "The remaining notes are on the crystal's structure and ground state.", "The crystal's relaxation began in space group P4_12_12 with 12 atoms in the primitive cell, and didn't keep that symmetry.", "Against the structure on which the magnetic orders were first compared, the lowest one's relaxation strains the crystal by up to 3.1% and shifts atoms by up to 0.27 Å.", "Without a U, the gap in r²SCAN of a compound with moments on an open d shell can be several times too narrow.", "The ground state leaves out spin–orbit coupling, which is strong on Rh, and can change or remove the moments, and with them the order and any gap."]}, "run_times": {"this_property": ["r²SCAN single point with band energies, 6 runs (24 atoms, 400 k-points, spin-polarised): from 53 s (bands at 9 k-points) to 3.0 min (bands at 320 k-points) on 16 vCPUs (AMD EPYC), summing to 12 min.", "BoltzTraP2, band interpolation and Boltzmann transport (24 atoms, 16 bands, 587 irreducible k-points): 33 s on 4 vCPUs (Intel Xeon).", "Together these used 3.2 vCPU-hours."]}}